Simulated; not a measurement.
{"fragment": "CH3F", "formula": "CH3F", "face": "CoSi₂(110)", "about": "Part of a network of reactions for the thermal atomic layer deposition of CoSi2 on itself. The slab was cut from the crystal at rev-vdW-DF2's lattice (a = 5.349 Å), and is 7.6 Å thick, with its lowest 60% of atoms held and Co and Si outermost. In rev-vdW-DF2 its surface energy is 16% above that of the lowest face that was tried, (111), at chemical potentials midway between those of the film's equilibria with its two neighbouring solids. In rev-vdW-DF2's tests of this slab with Cl, CO and an adatom, a finer k-mesh than the energies' moved an energy of adsorption by up to 0.03 eV (1.8%), a wider cell (where the site was the same) by 0.02 eV (1.3%), and more held layers by 0.03 eV (1.8%), where the percentages are of those energies' mean size.", "method": "Plane-wave PAW DFT. rev-vdW-DF2 made the structures and vibrations, from starts that learned potentials proposed, and r²SCAN+rVV10, optB88-vdW and RPBE are single points on those structures. optB88-vdW is close kin to rev-vdW-DF2, so their agreement shows little, and RPBE has no dispersion, so it binds large fragments too weakly. A star marks what is adsorbed. Each fragment is alone in its cell on a clean face, where a film that grows is crowded and rough. Energies are electronic, with no zero-point energy unless they say so. The slab is Co30Si60, with its lowest 54 atoms held, in a cell of 1.21 nm² by 25 Å, with a dipole correction. Its k-mesh is 2×2 shifted for structures and 3×3 shifted for energies, which are extrapolated from a Gaussian smearing of 0.2 eV. Each energy had a search for lower electronic states. rev-vdW-DF2's also tested for a magnet, and the other methods have spin only where it found one. Free molecules and solids were relaxed in rev-vdW-DF2 too, in cells and meshes of their own, and each method has one cutoff for them and the slab. Atoms count as bonded within 1.22 times the sum of their covalent radii plus 0.1 Å, and hollows of different stacking aren't told apart. Wavenumbers are with the slab held still, so by the reduced mass the stretch of a bond to one of its atoms is too low, by up to about half where that atom is much the lighter.", "search": "The learned potential PET-MAD relaxed 40 starts, which were made by docking it at random sites. It then tried 16 changes to the lowest. Another learned potential relaxed 96 more starts. DFT relaxed 5 of the proposed structures.", "known_errors": ["Against 9 binding energies of H, O and small molecules on Ru, Rh and Ir, derived from measurements, the mean absolute error was 0.33 eV (29% of the mean size) in rev-vdW-DF2, 0.49 (43%) in r²SCAN+rVV10, 0.33 (29%) in optB88-vdW and 0.29 (25%) in RPBE. In rev-vdW-DF2, all of them were too strong. RPBE's error is mostly that of NH₃ and two alkanes, which it binds too weakly or not at all. In rev-vdW-DF2, 7 differences between them of over 0.2 eV (0.61 on average) were 25% off, and 100% had the right sign. So rev-vdW-DF2 missed our pass mark (0.2 eV and 25%, with differences under 50% off and 85% right in sign). Trends between faces are barely tested. No measured case had a halogen, a precursor or a large ligand, or was on Mo or a compound.", "A random 75 early fragments were searched again, about three times as hard and from another seed. In rev-vdW-DF2 that found a state over 0.1 eV lower (3% of a mean formation energy) in 6 of them, by at most 0.8 eV. The larger ones among them had had about 50 to 65 starts on PET-MAD, where later ones have 112."], "adsorption_energy_eV": {"reaction": "CH3F(g) → CH3F*", "rev-vdW-DF2": -0.27, "r²SCAN+rVV10": -0.37, "optB88-vdW": -0.32, "RPBE": 0.07, "range": "0.44 eV, 171% of their mean size (0.10 eV without RPBE)", "signs": "differ, but only by RPBE's"}, "formation_energy_eV": {"reaction": "CH4(g) + HF(g) → CH3F* + H2(g)", "rev-vdW-DF2": 0.84, "r²SCAN+rVV10": 0.83, "optB88-vdW": 0.75, "RPBE": 1.28, "range": "0.53 eV, 57% of their mean size (0.09 eV without RPBE)", "signs": "agree"}, "desorption": {"about": "Whole, by detailed balance with an ideal gas, assuming that every collision sticks with no barrier, on 15 sites a nm². It may react sooner. The adsorbate's atoms vibrate harmonically on a rigid slab, with imaginary modes and those under 50 cm⁻¹ raised to that, which understates the entropy of what is loosely bound.", "°C": [200, 300, 400], "rev-vdW-DF2_zero_point_change_on_adsorbing_eV": 0.03, "free_energy_of_adsorption_at_10_Pa_eV": {"rev-vdW-DF2": [0.75, 0.95, 1.14], "r²SCAN+rVV10": [0.65, 0.84, 1.04], "optB88-vdW": [0.69, 0.89, 1.08]}, "log10_rate_constant_per_s": {"rev-vdW-DF2": [12.1, 12.4, 12.6], "r²SCAN+rVV10": [11.0, 11.5, 11.8], "optB88-vdW": [11.5, 11.9, 12.2], "range": [1.1, 0.9, 0.8]}, "unbound_at_this_structure_or_too_weakly_bound_for_a_rate_in": ["RPBE"]}, "in_rev-vdW-DF2": {"bonded": "no bond to the slab", "bonds_to_the_slab_Å": "none, and the nearest contact is 2.42 Å", "own_bonds_Å": {"C1–H2": 1.1, "C1–H3": 1.1, "C1–H4": 1.1, "C1–F5": 1.42}, "bader_charge_e": -0.03, "bader_charges_e": {"C1": 0.51, "H2": 0.04, "H3": 0.04, "H4": 0.04, "F5": -0.66}, "work_function_eV": {"clean": 5.09, "with_it": 4.59}, "largest_move_of_a_slab_atom_Å": 0.1, "wavenumbers_cm-1": "29 50 60 91 100 151 943 1143 1145 1416 1429 1433 2952 3042 3057", "poses_and_their_eV_above_it_on_the_structures_mesh": [["no bond to the slab", 0.0], ["no bond to the slab", 0.04]], "structure_Å": "C1 0.00 0.00 3.28; H2 -0.24 -1.04 3.03; H3 0.29 0.11 4.33; H4 -0.84 0.66 3.02; F5 1.12 0.38 2.49"}, "run_times": ["a search for a fragment's poses with the learned potential PET-MAD (95 atoms): 215 s on 16 vCPUs (Intel Xeon).", "relaxations with a learned potential, and not DFT (95 atoms): 17 s on one shared H100.", "rev-vdW-DF2 relaxation of a slab, 6 runs (90 to 95 atoms): 25 to 400 s each on 16 vCPUs (AMD EPYC, Intel Xeon).", "rev-vdW-DF2 single point on a slab, with a search for lower electronic states, 3 runs (90 to 95 atoms): 59 to 775 s each on 16 vCPUs (AMD EPYC, Intel Xeon).", "r²SCAN+rVV10 single point on a slab, with a search for lower electronic states, 2 runs (90 to 95 atoms): 132 to 271 s each on 16 vCPUs (AMD EPYC, Intel Xeon).", "optB88-vdW single point on a slab, with a search for lower electronic states, 2 runs (90 to 95 atoms): 154 to 163 s each on 16 vCPUs (Intel Xeon).", "RPBE single point on a slab, with a search for lower electronic states, 2 runs (90 to 95 atoms): 38 to 90 s each on 16 vCPUs (AMD EPYC, Intel Xeon).", "rev-vdW-DF2 force constants of an adsorbate by finite differences in the DFT code (95 atoms): 475 s on 16 vCPUs (AMD EPYC)."]}